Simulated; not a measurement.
{"title": "Selective deposition: Mo(CO)₆ [hexacarbonylmolybdenum] on a layer of the inhibitor nPrCOOH [butanoic acid] on amorphous Al₂O₃ with 7.2 OH per nm²", "layer": {"each_molecule_binds_by": "nPrCOOH + OH* → C₄H₇O₂* + H₂O", "molecules_in_the_full_cell": 5, "molecules_per_nm2": 4.5, "note": "The layer is taken as given here, whether or not it would form and last at a process's temperature."}, "notation": "A star marks what is bound to the surface, and an inhibitor's group is written as its formula in square brackets.", "series": [{"series": "Selective deposition: Mo(CO)₆ [hexacarbonylmolybdenum] on a layer of nPrCOOH [butanoic acid] on each surface", "what_changes": "the surface"}, {"series": "Selective deposition: each precursor on a layer of nPrCOOH [butanoic acid] on amorphous Al₂O₃ with 7.2 OH per nm²", "what_changes": "the precursor"}, {"series": "Selective deposition: Mo(CO)₆ [hexacarbonylmolybdenum] on a layer of each inhibitor on amorphous Al₂O₃ with 7.2 OH per nm²", "what_changes": "the inhibitor"}], "method": {"slab": "The slab was cut from a glass that the learned potential PET-MAD-S 1.6 quenched from the melt, and that r²SCAN+rVV10 relaxed to zero stress. Its lower part is held, and carries three split water molecules. That potential placed the water, and annealed the slab, and r²SCAN+rVV10 then chose among several forms. Learned potentials proposed the layer's packing. For this record DFT relaxed all but the 52 held atoms of the slab's 166 (Al₃₆C₂₀H₄₄O₆₆), in a periodic cell of 10.36 by 10.70 Å at 90° (1.11 nm²) that is 32.5 Å high. Those atoms and that height are the full layer's.", "dft": "Plane-wave PAW DFT, with a cutoff of 540 eV (around which the plane waves fade out), the Γ point alone, Gaussian smearing of 0.01 eV and a dipole correction. Each gas is one molecule in a box, at the same cutoff. Structures were converged on r²SCAN+rVV10's own forces, to 0.05 eV/Å, or at worst 0.1, unless a doubt says otherwise, by our optimiser, in which a learned potential only chooses the next point. Each energy is then a single point with a search for lower electronic states, magnetic ones included. The values in HSE06-D3(BJ), optB88-vdW, rev-vdW-DF2 and ωB97M-V are such single points on r²SCAN+rVV10's structures, and not those methods' own minima or saddles.", "search": "The structures were proposed by the potential PET-MAD (PET-MAD-S 1.6, learned from r²SCAN without spin), with D3(BJ) added. For binding, the whole precursor was dropped on the layer from up to 32 starts, and the lowest were briefly annealed with the layer. A reaction's own start counts as bound too, unless the potential's way in to it has a hump that would hinder it. A lower start behind such a hump is noted, or listed as a reaction if it binds by over 1.8 eV. Each search's energies count from the lowest, in DFT, of a few forms of the layer alone, among them any lower one that it had itself made. These reactions were searched, unless a note says otherwise: up to three sorts with the face itself, at the roomiest places that the layer leaves, and the likeliest of a few sorts of attack on the inhibitor. For each, the precursor was lowered into the layer from up to 32 starts, held with its bonds half made, and annealed. The lowest structures were climbed to saddles, or scanned along those bonds. Where the top was low, the precursor was also drawn back out by stages, to look for a higher point on its way in. DFT then converged the best path's top and its products, but didn't follow the path between them. A saddle has a negative curvature in DFT along the reacting bonds, and may have soft unstable motions besides. Where none was reached, the top is a structure that springs held, without the springs' energy, which can lie above or below the true saddle. Where the way in has a top too, the values are for the one whose free energy at 500 K is estimated to be higher, and each rate takes whichever is higher by its own method and temperature. A second learned potential also annealed some of the best structures, and its structure is used where DFT found that clearly lower. A lower pose or path, or another reaction altogether, may exist.", "states": "All of these are r²SCAN+rVV10's, unless a key names another method. An atom's number is its place in the cell, and a bonded neighbour is any atom within about 1.3 times the sum of the covalent radii, which at a saddle can be a mere contact. Energies count from the surface before the step, with any arriving gas far away. A slab's gap and edges are those of the whole thin slab at its k-points, surface states and underside included, so they aren't the material's own. The dipole is the whole cell's, and is positive where its positive end is on top. The room above a site is the mean distance to the inhibitors' nearest heavy atom from points 1.5, 3 and 4.5 Å above it, each counted up to 6 Å. Positions are those of the precursor and the atoms that hold it, with the vacuum along +z.", "rates": "Rates are by transition-state theory, from each named method's energies on r²SCAN+rVV10's structures, with a value for each temperature. The spread is the range of the methods' logarithms. rev-vdW-DF2 and optB88-vdW are close kin, so their agreement shows little. Gases are ideal, with their translation, rigid rotation, symmetry number and spin. Calculated vibrations are r²SCAN+rVV10's harmonic ones, of the whole molecule and of the surface's light atoms that it engages. A small imaginary one counts as real, and any under 50 cm⁻¹ is raised to that. Estimated vibrations come from a rule of ours, which turns a gas's rigid motions into soft vibrations and is fitted to calculated ones, so their prefactors are only typical ones. On 919 calculated states, most of them outside that fit, it misses the free energy's thermal part by 12% on average (about 13-fold in a rate at 280 °C), and by far more with bulky ligands, so it's shifted to match a like calculated state where there is one. For a bulky precursor that is bonded or reacting on an insulator's layer, that shift instead comes from fits of ours to how tightly its structure is held, made on about 4,000 calculated states. With each face left out in turn, they miss those states' thermal part by 5% on average (about threefold in a rate at 250 °C). They're less sure in the most crowded states, and at a top that is no saddle. Every site is taken to cover 0.2 nm², to match the calculated one, to ignore its neighbours and to trap each molecule that strikes it while it's empty. Desorption follows from that by detailed balance. “At once” marks a constant over kT/h, about 10¹³ s⁻¹, where this theory fails and no spread is given. A reaction's rate is how fast an unreacted site is converted for good, if that were its only reaction. A product can fall back until its by-product leaves, or until a further step uses it up, which is assumed to take a second. Only the time that a site spends unreacted is counted, so a rate can exceed that step's. The rate includes the wait for a molecule, so it can't exceed the collisions, and methods that all reach that limit may still differ on the barrier. Tunnelling, other conformers and a weakly bound molecule's free gliding are left out, so the spread isn't the whole error. These are single steps on an ideal face, and not rates of growth."}, "known_errors": ["This method's transition states missed our check against measurements: r²SCAN+rVV10 put 18 of 19, mostly of small molecules on silicon and metals, lower against the gas than experiments do, and was off by 0.38 eV on average (76% of their mean size, or 3.7 decades in a rate at 250 °C), and rev-vdW-DF2 by 0.30 eV (59%). A second check judged r²SCAN+rVV10's mean errors by pass marks that we fixed beforehand. Its measurements are mostly of small molecules, and its desorptions mostly of weakly bound ones, near 200 K. The 55 free-energy barriers to desorption from metals were 22% off, mostly too high, which passes, but is no better than guessing one value for all (rev-vdW-DF2 was 30% off, mostly too low, and misses). Without Au and Ag r²SCAN+rVV10's error is 32%, which would miss. The 31 on bare oxides and graphite were 18% off, which passes (rev-vdW-DF2 was 29% off, and misses). The 20 prefactors of desorption were 1.5 decades off, mostly too high, which only just passes, but is no better than guessing one value for all. The 16 free-energy barriers to a first reaction on metals were 26% off, mostly too low, which misses (rev-vdW-DF2 was 26% off, mostly too low, and misses). The 14 free-energy barriers to a layer's decomposition on metals were 51% off, mostly too high, which misses, and is no better than guessing one value for all (rev-vdW-DF2 was 50% off, and misses). The worst was four times too high, in a perfect layer that left its fragments no free site, and 3 more layers gave no value. The 10 chances that a precursor reacts at a collision were 4.2 decades off, too high in 8, which misses, and is no better than guessing one value for all (rev-vdW-DF2 was 4.0 decades off, too high in 8, and misses). About half of those references are our estimates from the dose that saturates a face, whereas the calculation is for its best site. The 12 chances that H₂ or CH₄ reacts at a collision with a metal were 1.6 decades off, too high in 12, which passes (rev-vdW-DF2 was 1.0 decades off, too high in 10, and passes). The 43 full layers' densities were 27% off, which misses. On metals the outcome was right for 42 of 43 molecules that react on heating, and 18 of 27 that leave whole, which misses. Another 5 of its slowest cases hadn't ended. No rate was checked for a precursor of Mo, Ru or Hf, on a native oxide, or for any precursor on a layer.", "The layer is one packing in a small periodic cell, on an ideal slab, and a missing molecule repeats in every cell. A real layer has a range of gaps, and boundaries and dirt, and can spread aside to make room. A co-reactant can also change it, as by hydrolysing a silane's remaining ligands. So these numbers don't say whether a real film grows. No barrier in a layer has been checked against a measurement.", "Forty cases on layers were searched again, from another seed and with twice the effort. In r²SCAN+rVV10, 76 bound states moved by 0.06 eV on average (5% of the binding), and three were lower by 0.2 to 0.9 eV. 126 reactions' tops moved by 0.15 eV (13% of their mean distance from the gas's level): 12 were lower by 0.2 to 1.3 eV, and 14 higher by 0.2 to 1.0. So the fastest rate at 250 °C moved over a hundredfold on 17 of 75 faces. Both searches share their potentials and their rules for sites, and can miss the same path.", "Outside the rates, energies are electronic ones, extrapolated to no smearing, with no zero-point, thermal or entropy terms and no spin–orbit coupling. They hold for this slab and coverage, and the slab's size wasn't varied for this case.", "These are calculated steps on ideal slabs, and no forecast of whether or where a film grows, even where the methods agree. A rule that we built on such steps called 22 of 50 published cases of selective deposition rightly (44%), where always saying “no selectivity” gets 25.", "The Al₂O₃ slab isn't in its lowest form. The values here count from the slab as it was prepared, unless they say otherwise."], "doubts": ["This is one patch of 1.1 nm² of one glass, whose sites differ from each other and from other patches'."], "on_the_full_layer": {"the_layer_alone": {"room_above_the_roomiest_site_Å": 2.4, "gap_eV": {"r²SCAN+rVV10": 4.1, "HSE06-D3(BJ)": 5.23}, "band_edges_from_the_vacuum_eV": {"r²SCAN+rVV10": {"highest_filled": -5.46, "lowest_empty": -1.36}, "HSE06-D3(BJ)": {"highest_filled": -6.33, "lowest_empty": -1.1}}, "dipole_e_Å": 0.24}, "binding": {"value": {"quantity": "adsorption energy of the whole precursor, which is negative where it binds", "eV": {"r²SCAN+rVV10": -0.5, "HSE06-D3(BJ)": -0.51, "optB88-vdW": -0.64, "rev-vdW-DF2": -0.42, "ωB97M-V": -0.54}, "agreement": "The slab's 5 methods with dispersion agree on the sign, and span 0.22 eV, or 44% of r²SCAN+rVV10's value."}, "held_by": "no bond or hydrogen bond, going by distances", "shortest_distances_Å": {"its C to an inhibitor's H": 2.66}, "height_of_its_Mo_above_the_undisturbed_layer's_highest_heavy_atom_Å": 1.9, "bader_charge_of_the_bound_molecule_e": -0.02}, "reactions": [{"sort": "loss of its CO to the gas", "equation": "Mo(CO)₆ → Mo(CO)₅* + CO"}, {"sort": "an attack at a lone pair of the inhibitor's O", "equation": "[C₄H₇O₂]* + Mo(CO)₆ → [C₄H₇O₂]Mo(CO)₅* + CO", "outcome": "DFT converged a saddle, which in the learned potential leads from the whole precursor to the products. On the way in between the inhibitors, the potential found no hump that lay above both its own top of the reaction and a level 1.1 eV under the gas.", "values": [{"quantity": "energy of the saddle, from the layer and the gas apart", "eV": {"r²SCAN+rVV10": 1.08, "HSE06-D3(BJ)": 1.14, "optB88-vdW": 0.89, "rev-vdW-DF2": 1.2, "ωB97M-V": 1.0}, "agreement": "The slab's 5 methods with dispersion agree on the sign, and span 0.31 eV, or 29% of r²SCAN+rVV10's value."}, {"quantity": "barrier, from the bound precursor to the saddle", "eV": {"r²SCAN+rVV10": 1.58, "HSE06-D3(BJ)": 1.65, "optB88-vdW": 1.53, "rev-vdW-DF2": 1.61, "ωB97M-V": 1.54}, "agreement": "The slab's 5 methods with dispersion span 0.12 eV, or 8% of r²SCAN+rVV10's value."}, {"quantity": "reaction energy with all the products on the surface, from the layer and the gas apart", "eV": {"r²SCAN+rVV10": 0.79, "HSE06-D3(BJ)": 0.85, "optB88-vdW": 0.65, "rev-vdW-DF2": 0.92, "ωB97M-V": 0.68}, "agreement": "The slab's 5 methods with dispersion agree on the sign, and span 0.27 eV, or 34% of r²SCAN+rVV10's value."}, {"quantity": "reaction energy with its last product in the gas, from the layer and the gas apart", "eV": {"r²SCAN+rVV10": 0.87, "HSE06-D3(BJ)": 0.94, "optB88-vdW": 0.76, "rev-vdW-DF2": 0.99, "ωB97M-V": 0.76}, "agreement": "The slab's 5 methods with dispersion agree on the sign, and span 0.23 eV, or 26% of r²SCAN+rVV10's value."}], "states": [{"state": "the reaction's top", "energy_eV": 1.08, "lengths_Å": {"Mo167–O146": 2.76, "Mo167–C168": 2.98}, "height_of_its_Mo_above_the_undisturbed_layer's_highest_heavy_atom_Å": 0.4, "bonded_neighbours_Å": {"O146": "C144 1.23", "Mo167": "C178 1.93, C172 2.04, C174 2.04, C176 2.04, C170 2.05", "C168": "O169 1.13"}, "bader_charges_e": {"O146": -1.25, "Mo167": 1.46, "C168": 1.15}, "gap_eV": {"r²SCAN+rVV10": 2.55, "HSE06-D3(BJ)": 3.27}, "dipole_e_Å": -0.6}, {"state": "the products on the surface", "energy_eV": 0.79, "lengths_Å": {"Mo167–O146": 2.34, "Mo167–C168": 4.88}, "height_of_its_Mo_above_the_undisturbed_layer's_highest_heavy_atom_Å": 0.1, "bonded_neighbours_Å": {"O146": "C144 1.23, Mo167 2.34", "Mo167": "C178 1.95, C176 2.03, C172 2.03, C174 2.04, C170 2.06, O146 2.34", "C168": "O169 1.13"}, "bader_charges_e": {"O146": -1.27, "Mo167": 1.48, "C168": 1.21}, "gap_eV": {"r²SCAN+rVV10": 2.87, "HSE06-D3(BJ)": 3.61}, "dipole_e_Å": -0.77}, {"state": "the surface without what leaves", "energy_eV": 0.87, "lengths_Å": {"Mo167–O146": 2.34}, "height_of_its_Mo_above_the_undisturbed_layer's_highest_heavy_atom_Å": 0.1, "bonded_neighbours_Å": {"O146": "C144 1.23, Mo167 2.34", "Mo167": "C178 1.95, C176 2.03, C172 2.03, C174 2.04, C170 2.06, O146 2.34"}, "bader_charges_e": {"O146": -1.27, "Mo167": 1.48}, "gap_eV": {"r²SCAN+rVV10": 2.88, "HSE06-D3(BJ)": 3.62}, "dipole_e_Å": -0.79}], "positions_Å": {"the reaction's top": "C144 8.09 9.81 18.45; O146 8.97 10.07 19.26; Mo167 9.63 9.48 21.87; C168 8.85 12.32 21.47; O169 8.90 13.22 22.15; C170 11.10 8.89 20.58; O171 11.99 8.63 19.91; C172 8.32 7.95 21.51; O173 7.61 7.05 21.49; C174 10.98 10.79 22.66; O175 11.76 11.41 23.22; C176 8.26 10.13 23.25; O177 7.53 10.46 24.07; C178 10.34 8.29 23.23; O179 10.77 7.58 24.02"}}], "rates": {"celsius": [150, 250, 350], "gas_pressure_Pa": 10, "log10_collisions_with_a_site_per_second": [4.2, 4.2, 4.1], "the_whole_molecule": {"vibrations": "estimated", "entropy_of_adsorption_J_per_mol_K_at_250_C_and_1_bar": -162, "desorption": {"log10_prefactor_per_second_at_250_C": 16.4, "arrhenius_activation_energy_eV_at_250_C": {"r²SCAN+rVV10": 0.39, "optB88-vdW": 0.53, "HSE06-D3(BJ)": 0.39, "ωB97M-V": 0.42}, "log10_rate_constant_per_second": {"r²SCAN+rVV10": [11.7, 12.7, "at once"], "rev-vdW-DF2": [12.8, "at once", "at once"], "optB88-vdW": [10.1, 11.3, 12.1], "HSE06-D3(BJ)": [11.7, 12.6, "at once"], "ωB97M-V": [11.3, 12.3, 13.0], "spread": [2.7, null, null]}}, "log10_share_of_sites_taken_if_it_did_not_react": {"r²SCAN+rVV10": [-7.5, -8.5, -9.1], "rev-vdW-DF2": [-8.6, -9.3, -9.8], "optB88-vdW": [-5.9, -7.2, -8.0], "HSE06-D3(BJ)": [-7.5, -8.5, -9.1], "ωB97M-V": [-7.1, -8.2, -8.9], "spread": [2.7, 2.1, 1.8]}}, "reactions": [{"equation": "Mo(CO)₆ → Mo(CO)₅* + CO"}, {"equation": "[C₄H₇O₂]* + Mo(CO)₆ → [C₄H₇O₂]Mo(CO)₅* + CO, where the inhibitor's group is in square brackets", "vibrations": "estimated", "over_its_transition_state_from_the_bound_molecule": {"log10_prefactor_per_second_at_250_C": 12.3, "arrhenius_activation_energy_eV_at_250_C": {"r²SCAN+rVV10": 1.56, "rev-vdW-DF2": 1.59, "optB88-vdW": 1.51, "HSE06-D3(BJ)": 1.62, "ωB97M-V": 1.52}, "log10_rate_constant_per_second": {"r²SCAN+rVV10": [-6.2, -2.7, -0.3], "rev-vdW-DF2": [-6.6, -3.0, -0.6], "optB88-vdW": [-5.7, -2.2, 0.1], "HSE06-D3(BJ)": [-7.0, -3.3, -0.8], "ωB97M-V": [-5.8, -2.3, 0.0], "spread": [1.3, 1.1, 0.9]}}, "log10_reverse_rate_constant_per_second": {"r²SCAN+rVV10": [8.9, 9.5, 10.0], "rev-vdW-DF2": [9.1, 9.7, 10.1], "optB88-vdW": [9.4, 10.0, 10.3], "HSE06-D3(BJ)": [8.9, 9.5, 10.0], "ωB97M-V": [8.5, 9.2, 9.7], "spread": [0.9, 0.8, 0.6]}, "desorption_of_its_by_product": "at once", "log10_chance_that_a_colliding_molecule_reacts_before_it_leaves": {"r²SCAN+rVV10": [-18.0, -15.4, -13.5], "rev-vdW-DF2": [-19.4, -16.5, -14.5], "optB88-vdW": [-15.8, -13.6, -12.0], "HSE06-D3(BJ)": [-18.7, -16.0, -14.0], "ωB97M-V": [-17.1, -14.7, -12.9], "spread": [3.6, 2.9, 2.5]}, "log10_rate_per_site_per_second_if_it_were_the_only_reaction": {"r²SCAN+rVV10": [-13.8, -11.2, -9.4], "rev-vdW-DF2": [-15.2, -12.4, -10.4], "optB88-vdW": [-11.6, -9.4, -7.9], "HSE06-D3(BJ)": [-14.5, -11.8, -9.9], "ωB97M-V": [-12.9, -10.5, -8.8], "spread": [3.6, 3.0, 2.5]}}]}}, "on_the_layer_with_one_molecule_missing": {"the_layer_alone": {"room_above_the_roomiest_site_Å": 3.0, "gap_eV": {"r²SCAN+rVV10": 4.62, "HSE06-D3(BJ)": 5.72}, "band_edges_from_the_vacuum_eV": {"r²SCAN+rVV10": {"highest_filled": -6.23, "lowest_empty": -1.61}, "HSE06-D3(BJ)": {"highest_filled": -7.08, "lowest_empty": -1.36}}, "dipole_e_Å": 0.08}, "binding": {"value": {"quantity": "adsorption energy of the whole precursor, which is negative where it binds", "eV": {"r²SCAN+rVV10": -0.89, "HSE06-D3(BJ)": -0.88, "optB88-vdW": -1.1, "rev-vdW-DF2": -0.65, "ωB97M-V": -0.98}, "agreement": "The slab's 5 methods with dispersion agree on the sign, and span 0.45 eV, or 51% of r²SCAN+rVV10's value."}, "held_by": "no bond or hydrogen bond, going by distances", "shortest_distances_Å": {"its O to the face's Al": 3.32}, "height_of_its_Mo_above_the_undisturbed_layer's_highest_heavy_atom_Å": -0.2, "bader_charge_of_the_bound_molecule_e": -0.04, "notes_on_the_results": {"doubts": ["The search met a form of the layer that lies 0.35 eV below the one that it was given, and its energies count from that."]}}, "reactions": [{"sort": "loss of its CO to the gas", "equation": "Mo(CO)₆ → Mo(CO)₅* + CO", "outcome": "DFT converged a saddle. On the way in between the inhibitors, the potential found no hump that lay above both its own top of the reaction and a level 1.1 eV under the gas.", "doubts": ["Some of these results are doubtful; see the notes after them."], "values": [{"quantity": "energy of the saddle, from the layer and the gas apart", "eV": {"r²SCAN+rVV10": 1.08, "HSE06-D3(BJ)": 1.25, "optB88-vdW": 1.0, "rev-vdW-DF2": 1.48, "ωB97M-V": 0.99}, "agreement": "The slab's 5 methods with dispersion agree on the sign, and span 0.49 eV, or 45% of r²SCAN+rVV10's value."}, {"quantity": "barrier, from the bound precursor to the saddle", "eV": {"r²SCAN+rVV10": 1.98, "HSE06-D3(BJ)": 2.13, "optB88-vdW": 2.1, "rev-vdW-DF2": 2.13, "ωB97M-V": 1.97}, "agreement": "The slab's 5 methods with dispersion span 0.16 eV, or 8% of r²SCAN+rVV10's value."}, {"quantity": "reaction energy with all the products on the surface, from the layer and the gas apart", "eV": {"r²SCAN+rVV10": 0.79, "HSE06-D3(BJ)": 0.98, "optB88-vdW": 0.76, "rev-vdW-DF2": 1.24, "ωB97M-V": 0.66}, "agreement": "The slab's 5 methods with dispersion agree on the sign, and span 0.58 eV, or 73% of r²SCAN+rVV10's value."}, {"quantity": "reaction energy with its last product in the gas, from the layer and the gas apart", "eV": {"r²SCAN+rVV10": 0.91, "HSE06-D3(BJ)": 0.95, "optB88-vdW": 0.85, "rev-vdW-DF2": 1.26, "ωB97M-V": 0.66}, "agreement": "The slab's 5 methods with dispersion agree on the sign, and span 0.60 eV, or 66% of r²SCAN+rVV10's value."}], "states": [{"state": "the reaction's top", "energy_eV": 1.08, "lengths_Å": {"Mo156–O71": 2.95, "Mo156–C159": 2.67}, "height_of_its_Mo_above_the_undisturbed_layer's_highest_heavy_atom_Å": -1.7, "bonded_neighbours_Å": {"O71": "H100 0.98, Al88 1.86, Al89 1.91", "Mo156": "C165 1.93, C157 2.03, C161 2.03, C163 2.04, C167 2.07, C159 2.67", "C159": "O160 1.13, Mo156 2.67"}, "bader_charges_e": {"O71": -1.5, "Mo156": 1.44, "C159": 1.02}, "gap_eV": {"r²SCAN+rVV10": 2.37, "HSE06-D3(BJ)": 3.07}, "dipole_e_Å": -0.17}, {"state": "the products on the surface", "energy_eV": 0.79, "lengths_Å": {"Mo156–O71": 2.51, "Mo156–C159": 3.29}, "height_of_its_Mo_above_the_undisturbed_layer's_highest_heavy_atom_Å": -2.1, "bonded_neighbours_Å": {"O71": "H100 0.99, Al88 1.90, Al89 1.97, Mo156 2.51", "Mo156": "C165 1.94, C157 2.03, C163 2.03, C161 2.04, C167 2.05, O71 2.51", "C159": "O160 1.13, Al89 2.23"}, "bader_charges_e": {"O71": -1.49, "Mo156": 1.46, "C159": 1.06}, "gap_eV": {"r²SCAN+rVV10": 2.64, "HSE06-D3(BJ)": 3.37}, "dipole_e_Å": -0.23}, {"state": "the surface without what leaves", "energy_eV": 0.91, "lengths_Å": {"Mo156–O71": 2.51}, "height_of_its_Mo_above_the_undisturbed_layer's_highest_heavy_atom_Å": -2.1, "bonded_neighbours_Å": {"O71": "H100 0.98, Al89 1.94, Al88 1.94, Mo156 2.51", "Mo156": "C165 1.93, C163 2.03, C157 2.03, C161 2.04, C167 2.04, O71 2.51"}, "bader_charges_e": {"O71": -1.49, "Mo156": 1.45}, "gap_eV": {"r²SCAN+rVV10": 2.77, "HSE06-D3(BJ)": 3.5}, "dipole_e_Å": -0.34}], "notes_on_the_results": {"doubts": ["Its saddle wasn't followed down to the reactants and the products.", "The search met a form of the layer that lies 0.35 eV below the one that it was given, and its energies count from that."]}}, {"sort": "an attack at a lone pair of the inhibitor's O", "equation": "[C₄H₇O₂]* + Mo(CO)₆ → [C₄H₇O₂]Mo(CO)₅* + CO", "outcome": "DFT converged a saddle. On the way in between the inhibitors, the potential found no hump that lay above both its own top of the reaction and a level 1.1 eV under the gas.", "doubts": ["Some of these results are doubtful; see the notes after them."], "values": [{"quantity": "energy of the saddle, from the layer and the gas apart", "eV": {"r²SCAN+rVV10": 0.75, "HSE06-D3(BJ)": 0.87, "optB88-vdW": 0.51, "rev-vdW-DF2": 0.99, "ωB97M-V": 0.62}, "agreement": "The slab's 5 methods with dispersion agree on the sign, and span 0.48 eV, or 64% of r²SCAN+rVV10's value."}, {"quantity": "barrier, from the bound precursor to the saddle", "eV": {"r²SCAN+rVV10": 1.64, "HSE06-D3(BJ)": 1.75, "optB88-vdW": 1.61, "rev-vdW-DF2": 1.64, "ωB97M-V": 1.6}, "agreement": "The slab's 5 methods with dispersion span 0.15 eV, or 9% of r²SCAN+rVV10's value."}, {"quantity": "reaction energy with all the products on the surface, from the layer and the gas apart", "eV": {"r²SCAN+rVV10": 0.35, "HSE06-D3(BJ)": 0.48, "optB88-vdW": 0.12, "rev-vdW-DF2": 0.6, "ωB97M-V": 0.18}, "agreement": "The slab's 5 methods with dispersion agree on the sign, and span 0.48 eV, or 137% of r²SCAN+rVV10's value."}, {"quantity": "reaction energy with its last product in the gas, from the layer and the gas apart", "eV": {"r²SCAN+rVV10": 0.43, "HSE06-D3(BJ)": 0.5, "optB88-vdW": 0.26, "rev-vdW-DF2": 0.63, "ωB97M-V": 0.26}, "agreement": "The slab's 5 methods with dispersion agree on the sign, and span 0.37 eV, or 86% of r²SCAN+rVV10's value."}], "states": [{"state": "the reaction's top", "energy_eV": 0.75, "lengths_Å": {"Mo156–O122": 2.7, "Mo156–C157": 2.73}, "height_of_its_Mo_above_the_undisturbed_layer's_highest_heavy_atom_Å": -0.5, "bonded_neighbours_Å": {"O122": "C120 1.24", "Mo156": "C167 1.93, C163 2.04, C165 2.04, C159 2.04, C161 2.05", "C157": "O158 1.13"}, "bader_charges_e": {"O122": -1.24, "Mo156": 1.48, "C157": 1.16}, "gap_eV": {"r²SCAN+rVV10": 2.41, "HSE06-D3(BJ)": 3.17}, "dipole_e_Å": -0.46}, {"state": "the products on the surface", "energy_eV": 0.35, "lengths_Å": {"Mo156–O122": 2.27, "Mo156–C157": 3.57}, "height_of_its_Mo_above_the_undisturbed_layer's_highest_heavy_atom_Å": -0.4, "bonded_neighbours_Å": {"O122": "C120 1.24, Mo156 2.27", "Mo156": "C167 1.96, C163 2.03, C159 2.04, C165 2.04, C161 2.05, O122 2.27", "C157": "O158 1.13"}, "bader_charges_e": {"O122": -1.26, "Mo156": 1.51, "C157": 1.2}, "gap_eV": {"r²SCAN+rVV10": 2.86, "HSE06-D3(BJ)": 3.6}, "dipole_e_Å": -0.49}, {"state": "the surface without what leaves", "energy_eV": 0.43, "lengths_Å": {"Mo156–O122": 2.28}, "height_of_its_Mo_above_the_undisturbed_layer's_highest_heavy_atom_Å": -0.5, "bonded_neighbours_Å": {"O122": "C120 1.24, Mo156 2.28", "Mo156": "C167 1.95, C159 2.03, C163 2.03, C161 2.04, C165 2.05, O122 2.28"}, "bader_charges_e": {"O122": -1.27, "Mo156": 1.51}, "gap_eV": {"r²SCAN+rVV10": 2.89, "HSE06-D3(BJ)": 3.61}, "dipole_e_Å": -0.53}], "positions_Å": {"the reaction's top": "C120 3.22 7.78 17.66; O122 2.17 7.15 17.84; Mo156 0.94 5.97 19.94; C157 2.25 4.74 17.89; O158 3.28 4.38 17.57; C159 -0.74 6.87 19.18; O160 -1.76 7.27 18.87; C161 1.76 7.71 20.64; O162 2.16 8.62 21.22; C163 -0.17 4.28 19.72; O164 -0.91 3.41 19.80; C165 2.49 4.98 20.82; O166 3.33 4.44 21.37; C167 0.07 5.96 21.66; O168 -0.46 5.96 22.69"}, "notes_on_the_results": {"doubts": ["Its saddle wasn't followed down to the reactants and the products.", "The search met a form of the layer that lies 0.35 eV below the one that it was given, and its energies count from that."]}}], "rates": {"celsius": [150, 250, 350], "gas_pressure_Pa": 10, "log10_collisions_with_a_site_per_second": [4.2, 4.2, 4.1], "the_whole_molecule": {"vibrations": "estimated", "entropy_of_adsorption_J_per_mol_K_at_250_C_and_1_bar": -162, "desorption": {"log10_prefactor_per_second_at_250_C": 16.4, "arrhenius_activation_energy_eV_at_250_C": {"r²SCAN+rVV10": 0.78, "rev-vdW-DF2": 0.54, "optB88-vdW": 0.98, "HSE06-D3(BJ)": 0.77, "ωB97M-V": 0.86}, "log10_rate_constant_per_second": {"r²SCAN+rVV10": [7.1, 8.9, 10.1], "rev-vdW-DF2": [10.0, 11.2, 12.0], "optB88-vdW": [4.7, 6.9, 8.4], "HSE06-D3(BJ)": [7.2, 9.0, 10.2], "ωB97M-V": [6.1, 8.1, 9.4], "spread": [5.3, 4.3, 3.6]}}, "log10_share_of_sites_taken_if_it_did_not_react": {"r²SCAN+rVV10": [-2.9, -4.7, -6.0], "rev-vdW-DF2": [-5.8, -7.1, -7.9], "optB88-vdW": [-0.6, -2.8, -4.3], "HSE06-D3(BJ)": [-3.0, -4.9, -6.1], "ωB97M-V": [-1.9, -4.0, -5.3], "spread": [5.2, 4.3, 3.6]}}, "reactions": [{"equation": "Mo(CO)₆ → Mo(CO)₅* + CO", "vibrations": "estimated", "over_its_transition_state_from_the_bound_molecule": {"log10_prefactor_per_second_at_250_C": 10.9, "log10_rate_constant_per_second": {"r²SCAN+rVV10": [-12.5, -8.0, -5.0], "rev-vdW-DF2": [-14.3, -9.5, -6.2], "optB88-vdW": [-13.9, -9.2, -5.9], "HSE06-D3(BJ)": [-14.3, -9.5, -6.2], "ωB97M-V": [-12.3, -7.9, -4.9], "spread": [2.0, 1.6, 1.3]}}, "log10_rate_per_site_per_second_if_it_were_the_only_reaction": {"r²SCAN+rVV10": [-15.4, -12.8, -10.9], "rev-vdW-DF2": [-20.0, -16.5, -14.1], "optB88-vdW": [-14.5, -11.9, -10.3], "HSE06-D3(BJ)": [-17.3, -14.3, -12.3], "ωB97M-V": [-14.3, -11.9, -10.2], "spread": [5.7, 4.6, 3.9]}}, {"equation": "[C₄H₇O₂]* + Mo(CO)₆ → [C₄H₇O₂]Mo(CO)₅* + CO, where the inhibitor's group is in square brackets", "vibrations": "calculated and estimated", "over_its_transition_state_from_the_bound_molecule": {"log10_prefactor_per_second_at_250_C": 11.4, "arrhenius_activation_energy_eV_at_250_C": {"r²SCAN+rVV10": 1.62, "rev-vdW-DF2": 1.62, "optB88-vdW": 1.59, "HSE06-D3(BJ)": 1.73, "ωB97M-V": 1.58}, "log10_rate_constant_per_second": {"r²SCAN+rVV10": [-7.9, -4.2, -1.7], "rev-vdW-DF2": [-7.8, -4.2, -1.7], "optB88-vdW": [-7.5, -3.9, -1.4], "HSE06-D3(BJ)": [-9.1, -5.2, -2.5], "ωB97M-V": [-7.3, -3.7, -1.3], "spread": [1.8, 1.5, 1.2]}}, "log10_reverse_rate_constant_per_second": {"r²SCAN+rVV10": [7.8, 8.7, 9.3], "rev-vdW-DF2": [8.0, 8.8, 9.4], "optB88-vdW": [7.9, 8.8, 9.3], "HSE06-D3(BJ)": [7.9, 8.8, 9.4], "ωB97M-V": [7.3, 8.3, 9.0], "spread": [0.7, 0.5, 0.4]}, "desorption_of_its_by_product": "at once", "log10_chance_that_a_colliding_molecule_reacts_before_it_leaves": {"r²SCAN+rVV10": [-14.9, -13.1, -11.8], "rev-vdW-DF2": [-17.8, -15.4, -13.7], "optB88-vdW": [-12.2, -10.8, -9.9], "HSE06-D3(BJ)": [-16.4, -14.2, -12.7], "ωB97M-V": [-13.5, -11.9, -10.7], "spread": [5.6, 4.6, 3.8]}, "log10_rate_per_site_per_second_if_it_were_the_only_reaction": {"r²SCAN+rVV10": [-10.8, -8.9, -7.6], "rev-vdW-DF2": [-13.6, -11.2, -9.6], "optB88-vdW": [-8.1, -6.7, -5.7], "HSE06-D3(BJ)": [-12.2, -10.1, -8.6], "ωB97M-V": [-9.3, -7.7, -6.6], "spread": [5.5, 4.5, 3.9]}}]}}, "run_times": ["annealing of the layer with the learned potential PET-MAD and D3(BJ), 2 runs (155 to 166 atoms): 842 to 1,845 s each on 16 vCPUs (AMD EPYC).", "search for the precursor's poses on the layer with the learned potential PET-MAD and D3(BJ), 2 runs (168 to 179 atoms): 1,055 to 1,152 s each on 16 vCPUs (AMD EPYC).", "search for the precursor's reaction in the layer with the learned potential PET-MAD and D3(BJ), 4 runs (168 to 179 atoms): 2,079 to 3,945 s each on 16 vCPUs (AMD EPYC, Intel Xeon).", "r²SCAN+rVV10 relaxation of a molecule in the DFT code, with the learned potential PET-MAD choosing the steps, 2 runs (2 to 13 atoms): 14 to 85 s each on 8 vCPUs (AMD EPYC).", "r²SCAN+rVV10 single point of a molecule in the DFT code, with a search for lower electronic states, 2 runs (2 to 13 atoms): 18 to 46 s each on 8 vCPUs (AMD EPYC).", "r²SCAN+rVV10 relaxation, with the learned potential PET-MAD choosing the steps, 17 runs (155 to 179 atoms): 26 to 179 s each on 16 vCPUs (AMD EPYC, Intel Xeon).", "anneals by molecular dynamics, and relaxations with a learned potential, and not DFT, 5 runs (168 to 179 atoms): 160 to 205 s each on one shared H100.", "r²SCAN+rVV10 single point, with a search for lower electronic states, 14 runs (155 to 179 atoms): 59 to 257 s each on 16 vCPUs (AMD EPYC, Intel Xeon).", "r²SCAN+rVV10 held relaxation, with the learned potential PET-MAD choosing the steps (179 atoms): 213 s on 16 vCPUs (Intel Xeon).", "r²SCAN+rVV10 search for a saddle in the DFT code, with the learned potential PET-MAD choosing the steps, 4 runs (168 to 179 atoms): 179 to 441 s each on 16 vCPUs (AMD EPYC, Intel Xeon).", "rev-vdW-DF2 single point, with a search for lower electronic states, 2 runs (155 to 166 atoms): 46 to 109 s each on 16 vCPUs (AMD EPYC, Intel Xeon).", "optB88-vdW single point, with a search for lower electronic states, 2 runs (155 to 166 atoms): 45 to 130 s each on 16 vCPUs (AMD EPYC, Intel Xeon).", "HSE06-D3(BJ) single point, with a search for lower electronic states, 2 runs (155 to 166 atoms): 185 to 496 s each on 16 vCPUs (AMD EPYC, Intel Xeon).", "ωB97M-V single point, with a search for lower electronic states, 2 runs (155 to 166 atoms): 775 to 1,580 s each on 16 vCPUs (AMD EPYC, Intel Xeon).", "rev-vdW-DF2 single point of a molecule in the DFT code, with a search for lower electronic states, 2 runs (2 to 13 atoms): 12 to 25 s each on 8 vCPUs (AMD EPYC).", "optB88-vdW single point of a molecule in the DFT code, with a search for lower electronic states, 2 runs (2 to 13 atoms): 10 to 25 s each on 8 vCPUs (AMD EPYC).", "HSE06-D3(BJ) single point of a molecule in the DFT code, with a search for lower electronic states (13 atoms): 9 s on one H200.", "ωB97M-V single point of a molecule in the DFT code, with a search for lower electronic states (13 atoms): 17 s on one H200.", "HSE06-D3(BJ) single point of a molecule in the DFT code, with a search for lower electronic states (2 atoms): 11 s on 8 vCPUs (AMD EPYC).", "ωB97M-V single point of a molecule in the DFT code, with a search for lower electronic states (2 atoms): 28 s on 8 vCPUs (AMD EPYC).", "rev-vdW-DF2 single points on 5 structures in the DFT code, with a search for lower electronic states (179 atoms): 257 s on 16 vCPUs (AMD EPYC).", "optB88-vdW single points on 5 structures in the DFT code, with a search for lower electronic states (179 atoms): 656 s on 16 vCPUs (Intel Xeon).", "HSE06-D3(BJ) single points on 5 structures in the DFT code, with a search for lower electronic states (179 atoms): 1,042 s on 16 vCPUs (AMD EPYC).", "ωB97M-V single points on 5 structures in the DFT code, with a search for lower electronic states (179 atoms): 6,000 s on 16 vCPUs (AMD EPYC).", "rev-vdW-DF2 single points on 7 structures in the DFT code, with a search for lower electronic states (168 atoms): 354 s on 16 vCPUs (AMD EPYC).", "optB88-vdW single points on 7 structures in the DFT code, with a search for lower electronic states (168 atoms): 822 s on 16 vCPUs (Intel Xeon).", "HSE06-D3(BJ) single points on 7 structures in the DFT code, with a search for lower electronic states (168 atoms): 1,301 s on 16 vCPUs (AMD EPYC).", "ωB97M-V single points on 7 structures in the DFT code, with a search for lower electronic states (168 atoms): 15,468 s on 16 vCPUs (Intel Xeon).", "r²SCAN+rVV10 force constants by finite differences in the DFT code, 3 runs (155 to 168 atoms): 137 to 431 s each on 16 vCPUs (AMD EPYC).", "r²SCAN+rVV10 force constants by finite differences in the DFT code (13 atoms): 432 s on 8 vCPUs (AMD EPYC)."]}